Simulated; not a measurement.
{"formula": "C8H10CoN4O6S2", "space_group": "P-1", "property": "electric field gradients and quadrupole couplings", "method": {"name": "r²SCAN+rVV10", "program": "dft", "known_error": "In our tests on 74 crystals, none a known magnet or with a U, 83 quadrupole couplings lay typically 10% from the measured ones, but small ones can be far off, and in four salts with nearly degenerate d orbitals Fe's Mössbauer splittings were mostly 1.6 to 3 times too large."}, "notes": ["The gradients are for atoms at rest. Vzz is the tensor's principal value of largest size. A coupling is the size of eQVzz/h, for the isotope's tabulated quadrupole moment Q (Stone, IAEA, INDC(NDS)-0833, 2021). A site's number counts its element's sites in the structure's order.", "The gradients are those of the magnetic state, whose order, uneven filling of the orbitals or slight distortion can give a site a gradient or an asymmetry that the structure's symmetry forbids. Where it makes a site's atoms differ, the largest is given. An NQR line leaves out the hyperfine field of that order, which would split it.", "Our tests had no ²H, and no ¹⁴N in a molecule. Where water or a CH₃, NH₃ or NH₄ group turns, a measured coupling is an average, and can be far smaller.", "The remaining notes are on the crystal's structure and ground state.", "Without a U, the gap in r²SCAN+rVV10 of a compound with moments on an open d shell can be several times too narrow.", "r²SCAN+rVV10 can choose the wrong magnetic order, or give one to a crystal that really has none."], "caution": "Some of these results are doubtful; see the notes after them.", "structure": {"cell": {"a": 6.889, "b": 6.9, "c": 7.219, "alpha": 91.38, "beta": 103.83, "gamma": 114.4}, "sites": [["Co", "1a", 0, 0, 0], ["C", "2i", 0.1071, 0.7993, 0.6533], ["C", "2i", 0.1831, 0.6519, 0.7285], ["C", "2i", 0.2617, 0.8003, 0.3849], ["C", "2i", 0.3112, 0.591, 0.6391], ["O", "2i", -0.0005, 0.8788, 0.7242], ["O", "2i", 0.2424, 0.2843, 0.9875], ["O", "2i", 0.4009, 0.4678, 0.702], ["N", "2i", 0.1486, 0.8643, 0.4808], ["N", "2i", 0.346, 0.6689, 0.4693], ["H", "2i", 0.089, 0.9688, 0.4151], ["H", "2i", 0.1531, 0.5937, 0.861], ["H", "2i", 0.2966, 0.3362, 0.8747], ["H", "2i", 0.362, 0.3648, 0.1031], ["H", "2i", 0.4388, 0.6198, 0.4032], ["S", "2i", 0.2997, 0.8821, 0.1728]], "relaxed_in": "r²SCAN+rVV10", "starting_structure": "a measured one from the Crystallography Open Database"}, "values": {"sites": {"Co": {"Vzz_1e21_V_per_m2": 8.91, "asymmetry": 0.78, "Vzz_axis": "at 64° to its shortest bond (to O)", "isotope": "59Co", "quadrupole_coupling_size_MHz": 90.5, "highest_NQR_line_MHz": 18.1}, "C1": {"Vzz_1e21_V_per_m2": -3.04, "asymmetry": 0.72}, "C2": {"Vzz_1e21_V_per_m2": -0.53, "asymmetry": 0.56}, "C3": {"Vzz_1e21_V_per_m2": 2.38, "asymmetry": 0.74}, "C4": {"Vzz_1e21_V_per_m2": -3.05, "asymmetry": 0.77}, "O1": {"Vzz_1e21_V_per_m2": 12.6, "asymmetry": 0.82, "isotope": "17O", "quadrupole_coupling_size_MHz": 7.8, "highest_NQR_line_MHz": 2.12}, "O2": {"Vzz_1e21_V_per_m2": -14.2, "asymmetry": 0.59, "isotope": "17O", "quadrupole_coupling_size_MHz": 8.79, "highest_NQR_line_MHz": 2.49}, "O3": {"Vzz_1e21_V_per_m2": 12.1, "asymmetry": 0.9, "isotope": "17O", "quadrupole_coupling_size_MHz": 7.5, "highest_NQR_line_MHz": 2.02}, "N1": {"Vzz_1e21_V_per_m2": -5.12, "asymmetry": 0.74, "isotope": "14N", "quadrupole_coupling_size_MHz": 2.53, "highest_NQR_line_MHz": 2.37}, "N2": {"Vzz_1e21_V_per_m2": -5.5, "asymmetry": 0.6, "isotope": "14N", "quadrupole_coupling_size_MHz": 2.72, "highest_NQR_line_MHz": 2.45}, "H1": {"Vzz_1e21_V_per_m2": 2.35, "asymmetry": 0.25, "isotope": "2H", "quadrupole_coupling_size_MHz": 0.162, "highest_NQR_line_MHz": 0.132}, "H2": {"Vzz_1e21_V_per_m2": 2.89, "asymmetry": 0.11, "isotope": "2H", "quadrupole_coupling_size_MHz": 0.199, "highest_NQR_line_MHz": 0.155}, "H3": {"Vzz_1e21_V_per_m2": 3.0, "asymmetry": 0.15, "isotope": "2H", "quadrupole_coupling_size_MHz": 0.208, "highest_NQR_line_MHz": 0.164}, "H4": {"Vzz_1e21_V_per_m2": 3.56, "asymmetry": 0.13, "isotope": "2H", "quadrupole_coupling_size_MHz": 0.246, "highest_NQR_line_MHz": 0.193}, "H5": {"Vzz_1e21_V_per_m2": 2.59, "asymmetry": 0.2, "isotope": "2H", "quadrupole_coupling_size_MHz": 0.179, "highest_NQR_line_MHz": 0.143}, "S": {"Vzz_1e21_V_per_m2": 20.7, "asymmetry": 0.43, "isotope": "33S", "quadrupole_coupling_size_MHz": 34.7, "highest_NQR_line_MHz": 17.9}}}, "ground_state": {"method": "r²SCAN+rVV10", "program": "dft", "energy_above_hull_meV_per_atom": 133, "magnetic_order": "ferromagnetic", "kind_of_order_is_decided_in_this_method": false}, "notes_on_the_results": {"notes": ["By Löwdin's projections, Co's d orbitals hold 7.29 electrons, and dxy + dx²−y² − (dxz + dyz)/2 − dz² is +0.29, with z along the axis of Vzz. These counts move charge from anions to cations, so they compare only between sites with like neighbours, and to about 0.03 electron. A positive imbalance makes Vzz more positive, but uneven p orbitals, which aren't counted, often outweigh it.", "Where the asymmetry is near 1, Vzz's sign and axis say little.", "The remaining notes are on the crystal's structure and ground state.", "The magnetic order is undecided, since the lowest states are too close to rank with confidence.", "The gap depends on the order: in r²SCAN+rVV10 and on the same k-points, another state, with opposed spins and no net moment, has a gap that is 0.06 eV wider."]}, "run_times": {"this_property": ["r²SCAN+rVV10 single point with electric field gradients (31 atoms, 144 k-points, spin-polarised): 72 s on 16 vCPUs (AMD EPYC).", "r²SCAN+rVV10 single point (31 atoms, 144 k-points, spin-polarised): 90 s on 16 vCPUs (AMD EPYC).", "Together these used 43 vCPU-minutes."]}}